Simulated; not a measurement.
{"formula": "VWRu", "space_group": "P4/nmm", "property": "plasma frequency and Fermi velocity", "method": {"name": "r²SCAN", "program": "The DFT code and BoltzTraP2 26.3.1", "known_error": "In our tests on 28 metals, its plasma frequencies missed the measured ones by 13% in the median and were mostly too high, most of all in the magnets Fe and FeSn, at 1.7 and 2.6 times the measured."}, "notes": ["BoltzTraP2 interpolated the bands from 216 irreducible k-points. The sums over the Fermi surface are at 300 K, without spin–orbit coupling. The plasma frequency is Drude's, unscreened. All electrons are taken to have one mean free path λ, which isn't calculated. Correlations that make electrons heavier are left out."], "values": {"plasma_frequency_eV": 4.57, "rms_fermi_velocity_1e5_m_per_s": 4.43, "resistivity_times_mean_free_path_1e-16_ohm_m2": 11.5, "lowest_plasma_frequency_eV": 4.09, "highest_plasma_frequency_eV": 4.79, "resistivity_times_mean_free_path_along_best_axis_1e-16_ohm_m2": 10.2, "resistivity_times_mean_free_path_along_worst_axis_1e-16_ohm_m2": 15.1}, "structure": {"origin_choice": 2, "cell": {"a": 3.042, "c": 9.28}, "sites": [["V", "2c", 0.25, 0.25, 0.2421], ["W", "2c", 0.25, 0.25, 0.5845], ["Ru", "2c", 0.25, 0.25, 0.9005]], "relaxed_in": "r²SCAN", "starting_structure": "a calculated one from the Alexandria database"}, "ground_state": {"method": "r²SCAN", "program": "dft", "energy_above_hull_meV_per_atom": 101, "magnetic_order": "none"}, "notes_on_the_results": {"notes": ["The plasma frequency is 4.79 eV in the ab plane and 4.09 along c, with a root mean square of 4.57. On their own k-mesh, these sums have 0.58 states per eV and atom at the Fermi level.", "The resistivity times λ is 10.2 × 10⁻¹⁶ Ω m² in the ab plane and 15.1 along c, with a harmonic mean of 11.5."]}, "run_times": {"this_property": ["r²SCAN single point with band energies, 3 runs (6 atoms, 486 k-points): from 10 s (bands at 98 k-points) to 20 s (bands at 320 k-points) on 4 vCPUs, summing to 43 s.", "BoltzTraP2, band interpolation and Boltzmann transport, 2 runs (6 atoms, 9 bands): 6 s (98 irreducible k-points) and 7 s (216 irreducible k-points) on 4 vCPUs (Intel Xeon).", "Together these used 3.7 vCPU-minutes."]}}